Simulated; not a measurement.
{"formula": "PtHg4", "space_group": "Im-3m", "property": "Seebeck coefficient against doping and temperature", "of": {"carriers": "holes"}, "method": {"name": "Boltzmann equation at a constant relaxation time, on r²SCAN's bands with spin–orbit coupling", "program": "The DFT code and BoltzTraP2 26.3.1", "known_error": "In our tests on six undoped semimetals at 300 K, it had the wrong sign in four, and missed the measured coefficients by 9 to 177 μV/K. In later tests with the DFT code on ScAs and WSi₂, whose bands overlap by over 1 eV, it had the right signs, and missed their small coefficients by up to 7 μV/K. Our only test on a doped crystal whose bands overlap by over 0.1 eV in r²SCAN was Cu₃SbSe₄, which is really a semiconductor, and there it missed measured coefficients by up to 340 μV/K."}, "notes": ["BoltzTraP2 interpolated the bands from 581 k-points that symmetry leaves distinct, and misses further points near the edges by about 1 meV.", "Each mass is that of one parabolic band with as many holes and the same conductivity or Seebeck coefficient. Those are of the holes alone, and count the undoped crystal's own among them.", "While one sign of carrier conducts, the coefficient depends on how the relaxation time changes with energy, and not on its length. The second set of values has scattering in proportion to the density of states, which in doped crystals missed measurements by more, nearly always falling short, and sometimes had the wrong sign. Among undoped semimetals it had the measured sign in CoSi, NbP, NbAs, TaAs and ScAs, but on r²SCAN's bands not in Fe₂VAl.", "Doping only moves the Fermi level in the static crystal's bands, which is crude at 10²¹ per cm³. Phonon drag and polarons are left out, and whether the crystal can be so doped or so heated isn't calculated."], "caution": "Some of these results are doubtful; see the notes after them.", "values": {"net_doping_per_cm3": [1e+18, 1e+19, 1e+20, 1e+21], "seebeck_coefficient_microvolt_per_K": {"300 K": [18, 18, 18, 12], "600 K": [32, 32, 32, 24], "900 K": [39, 39, 39, 35]}, "seebeck_coefficient_with_scattering_by_density_of_states_microvolt_per_K": {"300 K": [3, 3, 3, 7], "600 K": [6, 6, 7, 13], "900 K": [3, 4, 5, 15]}, "conductivity_over_relaxation_time_1e18_per_ohm_m_s": {"300 K": [160, 160, 170, 200], "600 K": [160, 160, 160, 200], "900 K": [160, 160, 160, 200]}, "undoped_seebeck_coefficient_microvolt_per_K": {"300 K": 18, "600 K": 32, "900 K": 39}, "undoped_seebeck_coefficient_with_scattering_by_density_of_states_microvolt_per_K": {"300 K": 3, "600 K": 6, "900 K": 3}, "undoped_conductivity_over_relaxation_time_1e18_per_ohm_m_s": {"300 K": 160, "600 K": 160, "900 K": 160}, "undoped_carriers_of_each_sign_per_cm3": {"300 K": 6.1e+20, "600 K": 6.5e+20, "900 K": 7e+20}, "fermi_level_below_the_valence_band_top_eV": {"300 K": [0.2, 0.2, 0.22, 0.32], "600 K": [0.2, 0.2, 0.21, 0.32], "900 K": [0.19, 0.19, 0.2, 0.31]}, "conductivity_mass_in_electron_masses": {"300 K": [0.15, 0.15, 0.15, 0.2], "600 K": [0.16, 0.16, 0.16, 0.21], "900 K": [0.18, 0.18, 0.18, 0.22]}, "seebeck_mass_in_electron_masses": {"300 K": [0.9, 0.9, 0.89, 0.77], "600 K": [0.9, 0.9, 0.9, 0.81], "900 K": [0.9, 0.9, 0.89, 0.83]}, "highest_power_factor_over_relaxation_time_1e10_W_per_m_K2_s": {"300 K": 5.4, "600 K": 17, "900 K": 26}, "doping_at_that_power_factor_per_cm3": {"300 K": 1e+17, "600 K": 1e+17, "900 K": 4e+20}, "seebeck_coefficient_at_that_power_factor_microvolt_per_K": {"300 K": 18, "600 K": 32, "900 K": 39}, "overlap_of_these_bands_eV": 0.5}, "structure": {"cell": {"a": 6.284}, "sites": [["Pt", "2a", 0, 0, 0], ["Hg", "8c", 0.25, 0.25, 0.25]], "relaxed_in": "r²SCAN", "starting_structure": "a measured one from the Crystallography Open Database"}, "ground_state": {"method": "r²SCAN", "program": "dft", "energy_above_hull_meV_per_atom": 0, "magnetic_order": "none"}, "notes_on_the_results": {"notes": ["The undoped crystal's own electrons and holes change the coefficient by 10 μV/K or more up to 10²¹ per cm³ at 300 K, up to 10²¹ at 600 K and up to 10²¹ at 900 K, and the second set's often at heavier doping and lower temperature too. Those values hang on the overlap, and on giving electrons and holes the same relaxation time. HSE06 gives these bands no gap.", "The bands have an overlap of 0.50 eV, against an overlap of 0.66 eV without spin–orbit coupling. A narrow gap or an overlap can change much with the method, and these results with it.", "Within 0.3 eV of their top, the valence bands have maxima at N (6 valleys) and at Γ (one valley, 0.22 eV lower). Valleys with a barrier of under 15 meV between them count as one.", "If the real crystal has a gap, even HSE06 may leave it too narrow or closed, since the structure was relaxed without one, which can move the bonds that set it.", "The undoped values hang on the overlap, and the coefficient above all on the assumption that electrons and holes have the same relaxation time.", "The highest power factor is sought among the dopings of 10¹⁷ to 10²¹ per cm³ that give the coefficient the carriers' own sign, and leave the Fermi level within 0.5 eV of the overlap. At 300 and 600 K it is still rising at one of those limits. At 300, 600 and 900 K its coefficient is under 100 μV/K in size, so the carriers' own conduction of heat would leave a poor thermoelectric."]}, "run_times": {"this_property": ["r²SCAN+SOC single point with band energies (5 atoms, 8×8×8 k-mesh, bands at 20 k-points): 23 s on 4 vCPUs (Intel Xeon).", "r²SCAN+SOC single point with band energies, 3 runs (5 atoms, 8×8×8 k-mesh): from 16 s (bands at 104 k-points) to 34 s (bands at 243 k-points) on 16 vCPUs (Intel Xeon), summing to 80 s.", "BoltzTraP2, band interpolation and Boltzmann transport (5 atoms, 5 bands, 581 irreducible k-points): 17 s on 4 vCPUs (AMD EPYC).", "BoltzTraP2, band interpolation and search for valleys (5 atoms, 5 bands, 581 irreducible k-points): 16 s on 4 vCPUs (AMD EPYC).", "Together these used 25 vCPU-minutes."]}}